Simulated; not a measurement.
{"formula": "Al2SiO5", "space_group": "P-1", "property": "Seebeck coefficient against doping and temperature", "of": {"carriers": "holes"}, "method": {"name": "Boltzmann equation at a constant relaxation time, on r²SCAN's bands with spin–orbit coupling", "program": "The DFT code and BoltzTraP2 26.3.1", "known_error": "In our only tests with gaps over 1 eV in r²SCAN, on three oxides and TiCoSb, whose gaps reach 2.2 eV, it fell short of all 14 measured coefficients, typically by a third."}, "notes": ["BoltzTraP2 interpolated the bands from 304 k-points that symmetry leaves distinct, and misses further points near the edges by about 1 meV.", "Each mass is that of one parabolic band with as many holes and the same conductivity or Seebeck coefficient.", "The values without an axis are for grains of all orientations side by side. In so low a symmetry the axes are the conductivity's principal ones, which are found anew at each doping and temperature.", "While one sign of carrier conducts, the coefficient depends on how the relaxation time changes with energy, and not on its length. The second set of values has scattering in proportion to the density of states, which in doped crystals missed measurements by more, nearly always falling short, and sometimes had the wrong sign.", "Doping only moves the Fermi level in the static crystal's bands, which is crude at 10²¹ per cm³. Phonon drag and polarons are left out, and whether the crystal can be so doped or so heated isn't calculated.", "The remaining notes are on the crystal's structure and ground state.", "The gap in r²SCAN is typically 20 to 30% too narrow, by our tests."], "caution": "Some of these results are doubtful; see the notes after them.", "values": {"net_doping_per_cm3": [1e+18, 1e+19, 1e+20, 1e+21], "seebeck_coefficient_microvolt_per_K": {"300 K": [679, 481, 285, 107], "600 K": [752, 553, 355, 162], "900 K": [792, 593, 395, 199]}, "seebeck_coefficient_with_scattering_by_density_of_states_microvolt_per_K": {"300 K": [626, 428, 234, 71], "600 K": [708, 510, 312, 124], "900 K": [751, 553, 355, 160]}, "seebeck_coefficient_by_axis_microvolt_per_K": {"best conducting": {"300 K": [675, 477, 281, 102], "600 K": [745, 546, 348, 154], "900 K": [781, 583, 384, 187]}, "second": {"300 K": [675, 477, 281, 101], "600 K": [751, 553, 355, 166], "900 K": [803, 605, 407, 216]}, "third": {"300 K": [696, 498, 302, 123], "600 K": [768, 569, 371, 174], "900 K": [799, 601, 402, 202]}}, "conductivity_over_relaxation_time_1e18_per_ohm_m_s": {"300 K": [0.01, 0.1, 1.0, 8.9], "600 K": [0.008, 0.08, 0.79, 7.0], "900 K": [0.0061, 0.061, 0.61, 5.5]}, "conductivity_over_relaxation_time_by_axis_1e18_per_ohm_m_s": {"best conducting": {"300 K": [0.016, 0.16, 1.6, 14], "600 K": [0.012, 0.12, 1.2, 10], "900 K": [0.0089, 0.089, 0.88, 7.9]}, "second": {"300 K": [0.0088, 0.088, 0.86, 7.3], "600 K": [0.0066, 0.066, 0.65, 5.8], "900 K": [0.0052, 0.052, 0.52, 4.8]}, "third": {"300 K": [0.0058, 0.058, 0.58, 5.7], "600 K": [0.0052, 0.052, 0.52, 4.9], "900 K": [0.0042, 0.042, 0.42, 3.9]}}, "fermi_level_below_the_valence_band_top_eV": {"300 K": [-0.14, -0.08, -0.02, 0.07], "600 K": [-0.34, -0.22, -0.1, 0.04], "900 K": [-0.57, -0.39, -0.21, -0.01]}, "conductivity_mass_in_electron_masses": {"300 K": [2.7, 2.7, 2.8, 3.2], "600 K": [3.5, 3.5, 3.6, 4.0], "900 K": [4.6, 4.6, 4.7, 5.1]}, "seebeck_mass_in_electron_masses": {"300 K": [4.2, 4.2, 4.2, 3.9], "600 K": [3.7, 3.7, 3.7, 3.4], "900 K": [3.4, 3.4, 3.3, 3.2]}, "highest_power_factor_over_relaxation_time_1e10_W_per_m_K2_s": {"300 K": 12, "600 K": 19, "900 K": 22}, "doping_at_that_power_factor_per_cm3": {"300 K": 5e+20, "600 K": 8e+20, "900 K": 1e+21}, "seebeck_coefficient_at_that_power_factor_microvolt_per_K": {"300 K": 162, "600 K": 181, "900 K": 199}, "gap_of_these_bands_eV": 6.63}, "structure": {"cell": {"a": 5.572, "b": 7.126, "c": 7.851, "alpha": 74, "beta": 89.97, "gamma": 78.88}, "sites": [["Al", "2i", 0.042, 0.3246, 0.296], ["Al", "2i", 0.1405, 0.9004, 0.3864], ["Al", "2i", 0.3357, 0.1115, 0.083], ["Al", "2i", 0.4504, 0.7028, 0.6988], ["Si", "2i", 0.2065, 0.7037, 0.065], ["Si", "2i", 0.3106, 0.2912, 0.6684], ["O", "2i", 0.0344, 0.2911, 0.0533], ["O", "2i", 0.0711, 0.2823, 0.5547], ["O", "2i", 0.1392, 0.8785, 0.6307], ["O", "2i", 0.1669, 0.8914, 0.1524], ["O", "2i", 0.2558, 0.4983, 0.2309], ["O", "2i", 0.2555, 0.501, 0.7249], ["O", "2i", 0.3192, 0.1224, 0.3151], ["O", "2i", 0.3711, 0.1094, 0.8532], ["O", "2i", 0.4353, 0.7167, 0.9354], ["O", "2i", 0.4549, 0.7249, 0.4546]], "relaxed_in": "r²SCAN", "starting_structure": "a measured one from the Crystallography Open Database"}, "ground_state": {"method": "r²SCAN", "program": "dft", "energy_above_hull_meV_per_atom": 0, "magnetic_order": "none"}, "notes_on_the_results": {"notes": ["The bands have a gap of 6.63 eV, against a gap of 6.63 eV without spin–orbit coupling.", "Within 0.3 eV of their top, the valence bands have maxima at a point near k = (−0.18, 0.27, 0.21) (2 valleys), at the zone-boundary point k = (0, 0.5, 0) (one valley, 0.13 eV lower), at the zone-boundary point k = (0.5, 0, 0) (one valley, 0.23 eV lower) and at Γ (one valley, 0.24 eV lower). Here k is in the reciprocal axes of the conventional cell. Valleys with a barrier of under 15 meV between them count as one.", "The highest power factor is sought among the dopings of 10¹⁷ to 10²¹ per cm³ that give the coefficient the carriers' own sign, and leave the Fermi level within 0.5 eV of the gap. At 900 K it is still rising at one of those limits."]}, "run_times": {"this_property": ["r²SCAN+SOC single point with band energies, 3 runs (32 atoms, 36 k-points): from 2.9 min (bands at 62 k-points) to 5.8 min (bands at 207 k-points) on 16 vCPUs (AMD EPYC), summing to 13 min.", "BoltzTraP2, band interpolation and Boltzmann transport (32 atoms, 15 bands, 304 irreducible k-points): 11 s on 4 vCPUs (AMD EPYC).", "BoltzTraP2, band interpolation and search for valleys (32 atoms, 15 bands, 304 irreducible k-points): 5 s on 4 vCPUs (AMD EPYC).", "Together these used 3.5 vCPU-hours."]}}